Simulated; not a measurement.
{"formula": "Mg2Pd3Au", "space_group": "Cmmm", "property": "plasma frequency and Fermi velocity", "method": {"name": "r²SCAN", "program": "The DFT code and BoltzTraP2 26.3.1", "known_error": "In our tests on 28 metals, its plasma frequencies missed the measured ones by 13% in the median and were mostly too high, most of all in the magnets Fe and FeSn, at 1.7 and 2.6 times the measured."}, "notes": ["BoltzTraP2 interpolated the bands from 342 irreducible k-points. The sums over the Fermi surface are at 300 K, without spin–orbit coupling. The plasma frequency is Drude's, unscreened. All electrons are taken to have one mean free path λ, which isn't calculated. Correlations that make electrons heavier are left out."], "structure": {"cell": {"a": 4.14, "b": 12.428, "c": 3.684}, "sites": [["Mg", "4i", 0, 0.3404, 0], ["Pd", "2c", 0.5, 0, 0.5], ["Pd", "4j", 0, 0.1713, 0.5], ["Au", "2a", 0, 0, 0]], "relaxed_in": "r²SCAN", "starting_structure": "a calculated one from the Alexandria database"}, "values": {"plasma_frequency_eV": 6.0, "rms_fermi_velocity_1e5_m_per_s": 9.49, "resistivity_times_mean_free_path_1e-16_ohm_m2": 13.4, "lowest_plasma_frequency_eV": 5.29, "highest_plasma_frequency_eV": 6.9, "resistivity_times_mean_free_path_along_best_axis_1e-16_ohm_m2": 10.7, "resistivity_times_mean_free_path_along_worst_axis_1e-16_ohm_m2": 16.4}, "ground_state": {"method": "r²SCAN", "program": "dft", "energy_above_hull_meV_per_atom": 0, "magnetic_order": "none"}, "notes_on_the_results": {"notes": ["The plasma frequency is 6.90 eV along c, 5.70 along a and 5.29 along b, with a root mean square of 6.00. On their own k-mesh, these sums have 0.24 states per eV and atom at the Fermi level.", "The resistivity times λ is 10.7 × 10⁻¹⁶ Ω m² along c, 14.5 along a and 16.4 along b, with a harmonic mean of 13.4."]}, "run_times": {"this_property": ["r²SCAN single point with band energies, 2 runs (6 atoms, 448 k-points): 17 s (bands at 136 k-points) and 33 s (bands at 320 k-points) on 4 vCPUs (AMD EPYC).", "r²SCAN single point with band energies (6 atoms, 448 k-points, bands at 342 k-points): 13 s on 16 vCPUs (AMD EPYC).", "BoltzTraP2, band interpolation and Boltzmann transport, 2 runs (6 atoms, 4 bands): 9 s (136 irreducible k-points) and 10 s (342 irreducible k-points) on 4 vCPUs (Intel Xeon).", "Together these used 8.1 vCPU-minutes."]}}